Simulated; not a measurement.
{"formula": "BaSr2PtO6", "space_group": "P2_1/c", "property": "Bader charges", "method": {"name": "r²SCAN, with Bader's analysis of the density", "program": "our DFT code", "known_error": "In our tests on over 100 crystals, our DFT code's and VASP's mean charges of an element differed by 0.01 e in the median, and by about 0.3 e at most, in perchlorates, where our DFT code's match a calculation with all the electrons."}, "notes": ["A Bader charge is not an oxidation state: in a salt it's usually smaller, and in an alloy it also counts how the atoms share the space.", "Our own script averages the atoms' charges, and gives any maximum of the density on a bond between two like atoms of a non-metal or metalloid to those atoms.", "Electrons between the atoms, as in an electride, count as an atom's unless the density has a maximum there.", "The values leave out spin–orbit coupling.", "The remaining notes are on the crystal's structure and ground state.", "Without a U, r²SCAN can turn an insulating oxide or halide with moments into a metal.", "The magnetic orders were compared without spin–orbit coupling, which is strong on Pt, and can change which is lowest.", "r²SCAN can give a metal moments that are too large, or that the real one lacks, and can choose the wrong order."], "caution": "The crystal's structure or ground state is in some doubt; see the notes after the results.", "values": {"mean_charges_e": {"Ba": 1.55, "Sr": 1.62, "Pt": 1.98, "O": -1.13}, "mean_basin_volumes_Å3": {"Ba": 23.2, "Sr": 17.2, "Pt": 11.3, "O": 14.7}}, "structure": {"cell": {"a": 5.852, "b": 6.317, "c": 10.254, "beta": 124.08}, "sites": [["Ba", "2a", 0, 0, 0], ["Sr", "4e", 0.2206, 0.0502, 0.7352], ["Pt", "2d", 0.5, 0, 0.5], ["O", "4e", 0.1855, 0.1632, 0.4631], ["O", "4e", 0.2622, 0.7488, 0.414], ["O", "4e", 0.4046, 0.0779, 0.2895]], "relaxed_in": "r²SCAN", "starting_structure": "a calculated one from the Alexandria database"}, "ground_state": {"method": "r²SCAN", "program": "our DFT code", "energy_above_hull_meV_per_atom": 110, "magnetic_order": "ferromagnetic"}, "notes_on_the_results": {"notes": ["The remaining notes are on the crystal's structure and ground state.", "Spin–orbit coupling takes the ground state's density of states at the Fermi level from 0.46 to 0.23 per eV per atom.", "By the formula's charges, its Pt has four 5d electrons, and in an octahedron spin–orbit coupling usually leaves such an ion with no moment (J = 0). So the real crystal may well have no moments on Pt, and no order of them. In our tests K₂OsBr₆ and Ba₂YIrO₆ kept their moments even with the coupling, though both are really non-magnetic (Warzanowski et al., doi:10.1103/PhysRevB.108.125120, 2023; and Hammerath et al., arXiv:1707.06027, 2017)."]}, "run_times": {"this_property": ["Our DFT code, r²SCAN single point with Bader charges (20 atoms, 320 k-points, spin-polarised): 1.8 min on 16 vCPUs (AMD EPYC)."]}}